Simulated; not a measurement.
{"formula": "Hf2AgAu", "space_group": "P4mm", "property": "Mössbauer parameters", "of": {"nucleus": "197Au"}, "method": {"name": "r²SCAN", "program": "dft", "known_error": "Those of linear gold(I) were 11 to 38% too small, and those of square-planar gold(III) up to 1.9 mm/s off, most of all where the measured one is near zero."}, "notes": ["Spin–orbit coupling is left out, which can move the gradients at and beside Hf and Au. In our tests it moved some heavy elements' by next to nothing, and Bi's in Bi₂Se₃ by over half.", "The line was fitted to shifts from −1.47 to +2.45 mm/s, so one outside that range may be further off."], "values": {"sites": {"Au": {"isomer_shift_mm_per_s": null, "quadrupole_splitting_mm_per_s": -1.98, "Vzz_1e21_V_per_m2": -18.7, "asymmetry": 0, "Vzz_axis": "along c (towards a neighbouring Hf)"}}}, "structure": {"cell": {"a": 3.461, "c": 6.434}, "sites": [["Hf", "1a", 0, 0, 0], ["Hf", "1b", 0.5, 0.5, 0.2904], ["Ag", "1a", 0, 0, 0.5291], ["Au", "1b", 0.5, 0.5, 0.7707]], "relaxed_in": "r²SCAN", "starting_structure": "a calculated one from the Open Quantum Materials Database"}, "ground_state": {"method": "r²SCAN", "program": "dft", "energy_above_hull_meV_per_atom": 0, "magnetic_order": "none"}, "notes_on_the_results": {"notes": ["The parameters are for atoms at rest. Velocities are for the γ ray of 77.3 keV. The splitting has the sign of eQVzz, for the ground level's tabulated quadrupole moment Q of +547 mb (Stone, IAEA, INDC(NDS)-0833, 2021).", "At Au the isomer shift comes out as +4.94 mm/s.", "By Löwdin's projections in the DFT code, Au's d orbitals hold 9.57 electrons, and dxy + dx²−y² − (dxz + dyz)/2 − dz² is +0.03, with z along the axis of Vzz. These counts move charge from anions to cations, so they compare only between sites with like neighbours, and to about 0.03 electron. A positive imbalance makes Vzz more positive, but uneven p orbitals, which aren't counted, often outweigh it.", "The isomer shift is against a source in Pt, from the density at the nucleus by a straight line that is fitted to the measured shifts of 12 sites. It misses those by nearly a fifth of their range, so the shift isn't given as a value."]}, "run_times": {"this_property": ["r²SCAN single point with electric field gradients (4 atoms, 12,696 k-points): 4.6 min on 4 vCPUs (Intel Xeon).", "r²SCAN single point with electric field gradients on a coarser k-mesh as a check (4 atoms, 5,202 k-points): 2.0 min on 4 vCPUs (Intel Xeon).", "r²SCAN single point (4 atoms, 2,744 k-points): 42 s on 4 vCPUs (AMD EPYC).", "Together these used 29 vCPU-minutes."]}}